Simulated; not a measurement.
{"formula": "Sr6Zn2N", "space_group": "P2_1/c", "property": "electric field gradients and quadrupole couplings", "method": {"name": "r²SCAN", "program": "dft", "known_error": "In our tests on 74 crystals, none a known magnet or with a U, 83 quadrupole couplings lay typically 10% from the measured ones, but small ones can be far off, and in four salts with nearly degenerate d orbitals Fe's Mössbauer splittings were mostly 1.6 to 3 times too large."}, "notes": ["The gradients are for atoms at rest. Vzz is the tensor's principal value of largest size. A coupling is the size of eQVzz/h, for the isotope's tabulated quadrupole moment Q (Stone, IAEA, INDC(NDS)-0833, 2021). A site's number counts its element's sites in the structure's order.", "The gradients are those of the magnetic state, whose order, uneven filling of the orbitals or slight distortion can give a site a gradient or an asymmetry that the structure's symmetry forbids. Where it makes a site's atoms differ, the largest is given. An NQR line leaves out the hyperfine field of that order, which would split it.", "The remaining notes are on the crystal's structure and ground state.", "r²SCAN can give a metal moments that are too large, or that the real one lacks, and can choose the wrong order."], "caution": "Some of these results are doubtful; see the notes after them.", "values": {"sites": {"Sr1": {"Vzz_1e21_V_per_m2": -6.48, "asymmetry": 0.58, "isotope": "87Sr", "quadrupole_coupling_size_MHz": 47.8, "highest_NQR_line_MHz": 7.75}, "Sr2": {"Vzz_1e21_V_per_m2": -8.4, "asymmetry": 0.79, "isotope": "87Sr", "quadrupole_coupling_size_MHz": 61.9, "highest_NQR_line_MHz": 9.78}, "Sr3": {"Vzz_1e21_V_per_m2": -6.8, "asymmetry": 0.53, "isotope": "87Sr", "quadrupole_coupling_size_MHz": 50.1, "highest_NQR_line_MHz": 8.17}, "Zn": {"Vzz_1e21_V_per_m2": 1.94, "asymmetry": 0.61, "isotope": "67Zn", "quadrupole_coupling_size_MHz": 5.72, "highest_NQR_line_MHz": 1.62}, "N": {"Vzz_1e21_V_per_m2": -0.57, "asymmetry": 0.23, "Vzz_axis": "at 23° to its shortest bond (to Sr)", "isotope": "14N", "quadrupole_coupling_size_MHz": 0.28, "highest_NQR_line_MHz": 0.227}}}, "structure": {"cell": {"a": 7.446, "b": 8.021, "c": 12.722, "beta": 123.44}, "sites": [["Sr", "4e", 0.1251, 0.0259, 0.2331], ["Sr", "4e", 0.2158, 0.718, 0.0523], ["Sr", "4e", 0.3388, 0.1724, 0.0499], ["Zn", "4e", 0.2848, 0.087, 0.7502], ["N", "2a", 0, 0, 0]], "relaxed_in": "r²SCAN", "starting_structure": "a calculated one from the Alexandria database"}, "ground_state": {"method": "r²SCAN", "program": "dft", "energy_above_hull_meV_per_atom": 14, "magnetic_order": "antiferromagnetic"}, "notes_on_the_results": {"notes": ["By Löwdin's projections, N's p orbital along the axis of Vzz holds 1.43 electrons, and the two across it 1.42 each on average. These counts move charge from anions to cations, so they compare only between sites with like neighbours, and to about 0.03 electron. In our tests an imbalance of under 0.2 electron followed the gradient poorly.", "At Sr1, Sr2, Sr3 and Zn, a coarser mesh of k-points may change the gradient by up to a quarter, or by 0.04 × 10²¹ V/m² where it is small."]}, "run_times": {"this_property": ["r²SCAN single point with electric field gradients, 2 runs (36 atoms, spin-polarised): 5.6 min (48 k-points) and 8.8 min (96 k-points) on 16 vCPUs (AMD EPYC).", "r²SCAN single point (36 atoms, 72 k-points, spin-polarised): 28 min on 16 vCPUs (AMD EPYC).", "r²SCAN single point (36 atoms, 72 k-points, spin-polarised): 12 min on 32 vCPUs (AMD EPYC).", "r²SCAN single point, with its SCF unconverged (36 atoms, 72 k-points, spin-polarised): 12 min on 16 vCPUs (AMD EPYC).", "Together these used 21 vCPU-hours."]}}